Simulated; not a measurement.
{"formula": "Ba4LaRu3O12", "space_group": "C2/m", "property": "refractive index and optical absorption", "method": {"name": "r²SCAN by independent particles, moved to HSE06's gap, without excitons, local fields, phonons or spin–orbit coupling", "program": "dft", "known_error": "We have no test on magnets, and in our tests on 54 other crystals with direct gaps over 1.2 eV, it missed the refractive index measured below the gap by 3% on average."}, "notes": ["The onsets share the error of HSE06's gap. In our one test on a magnet of a 4d or 5d metal HSE06's gap was about 2 eV wider than the measured one, and in 44 magnetic insulators of 3d metals it missed by 0.7 eV on average.", "The remaining notes are on the crystal's structure and ground state.", "r²SCAN can choose the wrong magnetic order, or give one to a crystal that really has none."], "caution": "Some of these results are doubtful; see the notes after them.", "values": {"refractive_index_at_long_wavelengths": 2.47, "electronic_permittivity": 6.1, "refractive_index_at_589_nm": 2.78, "refractive_index_at_589_nm_by_polarisation": {"along b": 2.38, "along a": 2.35, "perpendicular to the ab plane": 3.47}, "birefringence_at_long_wavelengths": 0.571, "birefringence_at_589_nm": 1.12, "abbe_number": null, "onset_of_direct_absorption_at_1_per_μm_eV": 1.65, "onset_above_band_gap_eV": 0.11, "onset_of_direct_absorption_at_10_per_μm_eV": 2.13, "direct_absorption_at_589_nm_per_μm": 9.3, "efficiency_of_an_ideal_solar_cell_0.5_μm_thick_by_direct_absorption_percent": 27.1}, "structure": {"cell": {"a": 10.269, "b": 5.965, "c": 10.655, "beta": 111.03}, "sites": [["Ba", "4i", 0.1314, 0, 0.3952], ["Ba", "4i", 0.2716, 0, 0.837], ["La", "2a", 0, 0, 0], ["Ru", "2d", 0, 0.5, 0.5], ["Ru", "4i", 0.4276, 0, 0.2462], ["O", "4i", 0.2438, 0, 0.1132], ["O", "4i", 0.3773, 0, 0.6069], ["O", "8j", 0.0113, 0.2668, 0.8435], ["O", "8j", 0.1183, 0.2689, 0.6342]], "relaxed_in": "r²SCAN", "starting_structure": "a calculated one from the Materials Project"}, "ground_state": {"method": "r²SCAN", "program": "dft", "energy_above_hull_meV_per_atom": 3, "magnetic_order": "antiferromagnetic"}, "notes_on_the_results": {"notes": ["Every transition is moved up by 1.13 eV, which makes the least direct gap 1.65 eV, as in HSE06. The band gap in HSE06 is 1.54 eV, and without phonons nothing is absorbed between the two.", "The transition across r²SCAN's least direct gap is forbidden or nearly so: its Kane energy 2|p|²/m is under 0.01 eV. No transition at that point up to 3.0 eV higher has a mean Kane energy of 1 eV.", "Some polarisation reaches 1 per μm at 1.65 eV, and at 1.81 eV all of them do, a spread of 0.17 eV. The first polarisation lies at 8° from c and the last along b, 90° apart.", "Up to 9 eV, the mean ε₂, smoothed, has 5 peaks, of which the lowest in energy and the most prominent are 5.9 at 2.5 eV, 6.0 at 2.9 eV, 3.0 at 4.3 eV and 7.0 at 6.9 eV.", "Light of 589 nm lies above the direct gap, so the index there is the real part of a complex one, which we haven't tested and which can change fast with the wavelength. The mean index doesn't rise from 656 nm to 486, where it is 2.83 and 2.59, so it has no Abbe number.", "Sunlight (AM1.5G) offers 27.6 mA/cm² above the band gap of 1.54 eV, of which a film 500 nm thick on a mirror, with no reflection at its front, absorbs 23.8 by direct transitions. With only the radiative loss of a perfect absorber with that gap, a film's efficiency would be 27.1%. That is as uncertain as the absorption near the edge.", "The shift exceeds the gap that it corrects, so the strength of the absorption near the edge is uncertain. Where that absorption is strong, the index is uncertain too, even at long wavelengths. In a magnet one shift for all transitions is crude, and those within an ion's own shell, which colour many such crystals, are missing. Its magnetic order, with its orbitals, has less symmetry than the given structure, and so adds to any difference between polarisations. Domains, or warmth, would average that part out. r²SCAN misplaces the f levels of La, so the transitions from or to them are unreliable.", "HSE06 can hold up moments and open a false gap in a compound of a 4d or 5d metal that is really a metal, as many ruthenates and molybdates are.", "The remaining notes are on the crystal's structure and ground state.", "In its magnetic order, a distortion shifts atoms by up to 0.02 Å, which is averaged out in the structure that is given.", "Without a U, the gap in r²SCAN of a compound with moments on an open d shell can be several times too narrow.", "The ground state leaves out spin–orbit coupling, which is strong on Ru, and can change or remove the moments, and with them the order and any gap."]}, "run_times": {"this_property": ["HSE06 single point with band energies (40 atoms, 12 k-points, bands at 5 k-points, spin-polarised): 2.1 min on 32 vCPUs (AMD EPYC).", "r²SCAN single point with independent-particle optics, 2 runs (40 atoms, 80 k-points, spin-polarised): 4.4 min (1 k-point for the optics, 146 empty bands) and 98 min (221 empty bands) on 16 vCPUs (AMD EPYC).", "Together these used 29 vCPU-hours."]}}